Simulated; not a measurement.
{"formula": "CaScMg2", "space_group": "P4/mmm", "property": "Bader charges", "method": {"name": "r²SCAN, with Bader's analysis of the density", "program": "our DFT code", "known_error": "In our tests on over 100 crystals, our DFT code's and VASP's mean charges of an element differed by 0.01 e in the median, and by about 0.3 e at most, in perchlorates, where our DFT code's match a calculation with all the electrons."}, "notes": ["A Bader charge is not an oxidation state: in a salt it's usually smaller, and in an alloy it also counts how the atoms share the space.", "Our own script averages the atoms' charges, and gives any maximum of the density on a bond between two like atoms of a non-metal or metalloid to those atoms.", "Electrons between the atoms, as in an electride, count as an atom's unless the density has a maximum there."], "caution": "The crystal's structure or ground state is in some doubt; see the notes after the results.", "values": {"mean_charges_e": {"Ca": 1.2, "Sc": 0.77, "Mg": -0.99}, "mean_basin_volumes_Å3": {"Ca": 17.8, "Sc": 20.7, "Mg": 34.8}}, "structure": {"cell": {"a": 3.749, "c": 7.68}, "sites": [["Ca", "1a", 0, 0, 0], ["Sc", "1b", 0, 0, 0.5], ["Mg", "2h", 0.5, 0.5, 0.2816]], "relaxed_in": "r²SCAN", "starting_structure": "a calculated one from the Alexandria database"}, "ground_state": {"method": "r²SCAN", "program": "our DFT code", "energy_above_hull_meV_per_atom": 59, "magnetic_order": "ferromagnetic", "kind_of_order_is_decided_in_this_method": false}, "notes_on_the_results": {"notes": ["The remaining notes are on the crystal's structure and ground state.", "The magnetic order is undecided, since the lowest states are too close to rank with confidence. DFT often gives a metal weak moments that the real one lacks, so this one's may not be real."]}, "run_times": {"this_property": ["Our DFT code, r²SCAN single point with Bader charges (4 atoms, 1,944 k-points, spin-polarised): 73 s on 4 vCPUs (AMD EPYC)."]}}